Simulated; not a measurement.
{"formula": "Y2WO6", "space_group": "P2_12_12_1", "property": "Raman spectrum", "method": {"name": "harmonic modes at Γ, from force constants, Born charges and Raman tensors by perturbation theory in r²SCAN, with Placzek's formula for a powder's areas at 532 nm and 300 K, off resonance", "program": "The DFT code, with our own scripts for the modes, their symmetries and their areas", "known_error": "In our tests on 40 insulators, half of 110 measured Raman lines were met within 1.4%, and nine in ten within 7%; the line of largest area was the one that is measured strongest in 8 of 10 crystals (whose spectra we took from memory), and no efficiency was set against a measured one."}, "notes": ["Strongest means of largest area. Widths aren't calculated, and a narrow line may stand taller.", "Only a few kinds of bond are examined in naming a mode's motion, so it may also stretch others.", "The values leave out spin–orbit coupling.", "The remaining notes are on the crystal's structure and ground state.", "A real form can lie above another if it is made at high pressure or temperature. DFT can also misrank two forms, as r²SCAN puts rutile above anatase, and hcp Co above bcc.", "In a wide-gap oxide of Ti, V, Nb, Ta, Mo or W, the gap in r²SCAN is typically 0 to 15% below the measured edge of absorption, by our tests."], "structure": {"cell": {"a": 5.22, "b": 9.049, "c": 9.905}, "sites": [["Y", "4a", 0.0196, 0.103, 0.4656], ["Y", "4a", 0.0369, 0.2195, 0.8719], ["W", "4a", 0.0392, 0.495, 0.3471], ["O", "4a", 0.0827, 0.8439, 0.0307], ["O", "4a", 0.1749, 0.9528, 0.2965], ["O", "4a", 0.1831, 0.6374, 0.8194], ["O", "4a", 0.1932, 0.6392, 0.2365], ["O", "4a", 0.2307, 0.1129, 0.0679], ["O", "4a", 0.2525, 0.4102, 0.9936]], "relaxed_in": "r²SCAN", "starting_structure": "a measured one from the Crystallography Open Database"}, "values": {"lines_allowed_by_symmetry": 105, "strongest_line_cm-1": 832, "strongest_line_percent_of_area": 30, "strongest_line_efficiency_1e-9_per_cm_per_sr": 270, "total_efficiency_1e-9_per_cm_per_sr": 910, "lines": [{"frequency_cm-1": 72, "symmetry": "A", "area_percent_of_strongest": "<1", "kinetic_energy_and_motion": "W 50%, Y 31%, O 18%; shifts WO₆ groups"}, {"frequency_cm-1": 75, "symmetry": "B1", "area_percent_of_strongest": 3, "kinetic_energy_and_motion": "W 53%, Y 38%; shifts WO₆ groups"}, {"frequency_cm-1": 86, "symmetry": "A", "area_percent_of_strongest": 2, "kinetic_energy_and_motion": "W 47%, Y 40%"}, {"frequency_cm-1": 86, "symmetry": "B1", "area_percent_of_strongest": 3, "kinetic_energy_and_motion": "W 58%, Y 27%; shifts WO₆ groups"}, {"frequency_cm-1": 87, "symmetry": "B2", "area_percent_of_strongest": "<1", "kinetic_energy_and_motion": "W 50%, O 26%, Y 24%; shifts WO₆ groups"}, {"frequency_cm-1": 99, "symmetry": "A", "area_percent_of_strongest": 9, "kinetic_energy_and_motion": "W 55%, Y 33%; shifts WO₆ groups"}, {"frequency_cm-1": 112, "symmetry": "B2", "area_percent_of_strongest": "<1", "kinetic_energy_and_motion": "W 55%, Y 38%"}, {"frequency_cm-1": 112, "symmetry": "B3", "area_percent_of_strongest": 4, "kinetic_energy_and_motion": "Y 52%, O 29%, W 20%"}, {"frequency_cm-1": 113, "symmetry": "B1", "area_percent_of_strongest": "<1", "kinetic_energy_and_motion": "Y 72%, O 21%"}, {"frequency_cm-1": 125, "symmetry": "A", "area_percent_of_strongest": 3, "kinetic_energy_and_motion": "Y 69%, O 24%"}, {"frequency_cm-1": 128, "symmetry": "B2", "area_percent_of_strongest": "<1", "kinetic_energy_and_motion": "Y 89%"}, {"frequency_cm-1": 130, "symmetry": "B3", "area_percent_of_strongest": "<1", "kinetic_energy_and_motion": "W 64%, Y 22%; shifts WO₆ groups"}, {"frequency_cm-1": 134, "symmetry": "B3", "area_percent_of_strongest": "<1", "kinetic_energy_and_motion": "Y 51%, O 28%, W 21%"}, {"frequency_cm-1": 135, "symmetry": "A", "area_percent_of_strongest": 9, "kinetic_energy_and_motion": "Y 85%"}, {"frequency_cm-1": 143, "symmetry": "B3", "area_percent_of_strongest": 3, "kinetic_energy_and_motion": "Y 44%, O 34%, W 22%"}, {"frequency_cm-1": 154, "symmetry": "B1", "area_percent_of_strongest": 3, "kinetic_energy_and_motion": "O 56%, Y 40%"}, {"frequency_cm-1": 155, "symmetry": "A", "area_percent_of_strongest": 4, "kinetic_energy_and_motion": "O 52%, Y 33%, W 15%"}, {"frequency_cm-1": 157, "symmetry": "B3", "area_percent_of_strongest": 2, "kinetic_energy_and_motion": "Y 78%"}, {"frequency_cm-1": 166, "symmetry": "B2", "area_percent_of_strongest": 1, "kinetic_energy_and_motion": "Y 47%, O 42%"}, {"frequency_cm-1": 166, "symmetry": "B1", "area_percent_of_strongest": "<1", "kinetic_energy_and_motion": "O 51%, Y 34%"}, {"frequency_cm-1": 172, "symmetry": "A", "area_percent_of_strongest": 9, "kinetic_energy_and_motion": "Y 68%, O 24%"}, {"frequency_cm-1": 176, "symmetry": "B1", "area_percent_of_strongest": "<1", "kinetic_energy_and_motion": "Y 60%, O 37%"}, {"frequency_cm-1": 180, "symmetry": "A", "area_percent_of_strongest": "<1", "kinetic_energy_and_motion": "O 57%, Y 39%"}, {"frequency_cm-1": 181, "symmetry": "B3", "area_percent_of_strongest": "<1", "kinetic_energy_and_motion": "O 46%, Y 36%, W 18%"}, {"frequency_cm-1": 181, "symmetry": "B2", "area_percent_of_strongest": "<1", "kinetic_energy_and_motion": "Y 49%, W 34%, O 17%"}, {"frequency_cm-1": 187, "symmetry": "B1", "area_percent_of_strongest": 1, "kinetic_energy_and_motion": "Y 49%, O 44%; stretches Y–O"}, {"frequency_cm-1": 191, "symmetry": "B3", "area_percent_of_strongest": "<1", "kinetic_energy_and_motion": "Y 67%, O 17%, W 17%"}, {"frequency_cm-1": 195, "symmetry": "B2", "area_percent_of_strongest": "<1", "kinetic_energy_and_motion": "O 52%, Y 45%"}, {"frequency_cm-1": 206, "symmetry": "B2", "area_percent_of_strongest": 1, "kinetic_energy_and_motion": "Y 63%, O 23%"}, {"frequency_cm-1": 208, "symmetry": "A", "area_percent_of_strongest": 4, "kinetic_energy_and_motion": "Y 49%, O 42%"}, {"frequency_cm-1": 208, "symmetry": "B3", "area_percent_of_strongest": 1, "kinetic_energy_and_motion": "Y 78%"}, {"frequency_cm-1": 215, "symmetry": "B1", "area_percent_of_strongest": 3, "kinetic_energy_and_motion": "Y 61%, W 20%, O 19%"}, {"frequency_cm-1": 216, "symmetry": "B2", "area_percent_of_strongest": 2, "kinetic_energy_and_motion": "Y 55%, O 42%"}, {"frequency_cm-1": 224, "symmetry": "A", "area_percent_of_strongest": 2, "kinetic_energy_and_motion": "Y 49%, O 37%"}, {"frequency_cm-1": 226, "symmetry": "B2", "area_percent_of_strongest": 2, "kinetic_energy_and_motion": "Y 69%, O 28%"}, {"frequency_cm-1": 227, "symmetry": "B3", "area_percent_of_strongest": 1, "kinetic_energy_and_motion": "O 72%, Y 20%"}, {"frequency_cm-1": 235, "symmetry": "B1", "area_percent_of_strongest": "<1", "kinetic_energy_and_motion": "Y 80%, O 19%"}, {"frequency_cm-1": 246, "symmetry": "A", "area_percent_of_strongest": 4, "kinetic_energy_and_motion": "O 51%, Y 38%"}, {"frequency_cm-1": 250, "symmetry": "B3", "area_percent_of_strongest": "<1", "kinetic_energy_and_motion": "Y 72%, O 21%"}, {"frequency_cm-1": 255, "symmetry": "A", "area_percent_of_strongest": 2, "kinetic_energy_and_motion": "O 50%, Y 30%, W 20%"}, {"frequency_cm-1": 258, "symmetry": "B1", "area_percent_of_strongest": 3, "kinetic_energy_and_motion": "O 76%, Y 18%"}, {"frequency_cm-1": 260, "symmetry": "B2", "area_percent_of_strongest": "<1", "kinetic_energy_and_motion": "O 51%, Y 33%, W 16%"}, {"frequency_cm-1": 262, "symmetry": "B3", "area_percent_of_strongest": "<1", "kinetic_energy_and_motion": "O 78%"}, {"frequency_cm-1": 267, "symmetry": "B2", "area_percent_of_strongest": 2, "kinetic_energy_and_motion": "O 64%, W 21%, Y 15%"}, {"frequency_cm-1": 271, "symmetry": "B1", "area_percent_of_strongest": "<1", "kinetic_energy_and_motion": "O 65%, Y 20%, W 15%"}, {"frequency_cm-1": 285, "symmetry": "A", "area_percent_of_strongest": "<1", "kinetic_energy_and_motion": "O 83%; bends WO₆ groups"}, {"frequency_cm-1": 286, "symmetry": "B2", "area_percent_of_strongest": "<1", "kinetic_energy_and_motion": "O 76%; bends WO₆ groups"}, {"frequency_cm-1": 286, "symmetry": "B3", "area_percent_of_strongest": "<1", "kinetic_energy_and_motion": "O 82%, W 16%; bends WO₆ groups"}, {"frequency_cm-1": 299, "symmetry": "B1", "area_percent_of_strongest": "<1", "kinetic_energy_and_motion": "O 54%, Y 26%, W 20%"}, {"frequency_cm-1": 303, "symmetry": "A", "area_percent_of_strongest": 2, "kinetic_energy_and_motion": "O 84%; bends WO₆ groups"}, {"frequency_cm-1": 305, "symmetry": "B1", "area_percent_of_strongest": "<1", "kinetic_energy_and_motion": "O 84%; bends WO₆ groups"}, {"frequency_cm-1": 306, "symmetry": "B2", "area_percent_of_strongest": "<1", "kinetic_energy_and_motion": "O 97%; bends WO₆ groups"}, {"frequency_cm-1": 311, "symmetry": "B3", "area_percent_of_strongest": 1, "kinetic_energy_and_motion": "O 84%; bends WO₆ groups"}, {"frequency_cm-1": 323, "symmetry": "B2", "area_percent_of_strongest": 5, "kinetic_energy_and_motion": "O 99%; bends WO₆ groups"}, {"frequency_cm-1": 324, "symmetry": "B1", "area_percent_of_strongest": 3, "kinetic_energy_and_motion": "O 94%; bends WO₆ groups"}, {"frequency_cm-1": 326, "symmetry": "B3", "area_percent_of_strongest": "<1", "kinetic_energy_and_motion": "O 97%; bends WO₆ groups"}, {"frequency_cm-1": 336, "symmetry": "A", "area_percent_of_strongest": 4, "kinetic_energy_and_motion": "O 97%; bends WO₆ groups"}, {"frequency_cm-1": 351, "symmetry": "B2", "area_percent_of_strongest": 2, "kinetic_energy_and_motion": "O 91%; bends WO₆ groups"}, {"frequency_cm-1": 355, "symmetry": "B1", "area_percent_of_strongest": "<1", "kinetic_energy_and_motion": "O 78%, W 18%; bends WO₆ groups"}, {"frequency_cm-1": 361, "symmetry": "A", "area_percent_of_strongest": 5, "kinetic_energy_and_motion": "O 93%; bends WO₆ groups"}, {"frequency_cm-1": 363, "symmetry": "B3", "area_percent_of_strongest": "<1", "kinetic_energy_and_motion": "O 93%; stretches Y–O"}, {"frequency_cm-1": 381, "symmetry": "A", "area_percent_of_strongest": "<1", "kinetic_energy_and_motion": "O 87%; bends WO₆ groups"}, {"frequency_cm-1": 385, "symmetry": "B2", "area_percent_of_strongest": "<1", "kinetic_energy_and_motion": "O 93%; bends WO₆ groups"}, {"frequency_cm-1": 386, "symmetry": "B1", "area_percent_of_strongest": "<1", "kinetic_energy_and_motion": "O 87%; bends WO₆ groups"}, {"frequency_cm-1": 387, "symmetry": "A", "area_percent_of_strongest": 4, "kinetic_energy_and_motion": "O 85%; bends WO₆ groups"}, {"frequency_cm-1": 404, "symmetry": "B3", "area_percent_of_strongest": 5, "kinetic_energy_and_motion": "O 98%; bends WO₆ groups"}, {"frequency_cm-1": 430, "symmetry": "B1", "area_percent_of_strongest": "<1", "kinetic_energy_and_motion": "O 97%; bends WO₆ groups"}, {"frequency_cm-1": 432, "symmetry": "B2", "area_percent_of_strongest": "<1", "kinetic_energy_and_motion": "O 92%; bends WO₆ groups"}, {"frequency_cm-1": 433, "symmetry": "B3", "area_percent_of_strongest": "<1", "kinetic_energy_and_motion": "O 93%; bends WO₆ groups"}, {"frequency_cm-1": 448, "symmetry": "B1", "area_percent_of_strongest": 2, "kinetic_energy_and_motion": "O 92%; bends WO₆ groups"}, {"frequency_cm-1": 460, "symmetry": "A", "area_percent_of_strongest": 8, "kinetic_energy_and_motion": "O 98%; bends WO₆ groups"}, {"frequency_cm-1": 474, "symmetry": "B3", "area_percent_of_strongest": "<1", "kinetic_energy_and_motion": "O 97%; bends WO₆ groups"}, {"frequency_cm-1": 475, "symmetry": "B2", "area_percent_of_strongest": "<1", "kinetic_energy_and_motion": "O 95%; bends WO₆ groups"}, {"frequency_cm-1": 494, "symmetry": "A", "area_percent_of_strongest": 13, "kinetic_energy_and_motion": "O 96%; bends WO₆ groups"}, {"frequency_cm-1": 499, "symmetry": "B2", "area_percent_of_strongest": 2, "kinetic_energy_and_motion": "O 95%; bends WO₆ groups"}, {"frequency_cm-1": 508, "symmetry": "B1", "area_percent_of_strongest": 1, "kinetic_energy_and_motion": "O 99%; bends WO₆ groups"}, {"frequency_cm-1": 511, "symmetry": "B3", "area_percent_of_strongest": "<1", "kinetic_energy_and_motion": "O 97%; stretches W–O antisymmetrically"}, {"frequency_cm-1": 527, "symmetry": "A", "area_percent_of_strongest": 7, "kinetic_energy_and_motion": "O 99%; bends WO₆ groups"}, {"frequency_cm-1": 534, "symmetry": "B3", "area_percent_of_strongest": 3, "kinetic_energy_and_motion": "O 99%; bends WO₆ groups"}, {"frequency_cm-1": 536, "symmetry": "B3", "area_percent_of_strongest": 9, "kinetic_energy_and_motion": "O 98%; bends WO₆ groups"}, {"frequency_cm-1": 541, "symmetry": "B1", "area_percent_of_strongest": 4, "kinetic_energy_and_motion": "O 99%; bends WO₆ groups"}, {"frequency_cm-1": 549, "symmetry": "A", "area_percent_of_strongest": 12, "kinetic_energy_and_motion": "O 99%; bends WO₆ groups"}, {"frequency_cm-1": 560, "symmetry": "B2", "area_percent_of_strongest": "<1", "kinetic_energy_and_motion": "O 99%; stretches W–O antisymmetrically"}, {"frequency_cm-1": 565, "symmetry": "B2", "area_percent_of_strongest": "<1", "kinetic_energy_and_motion": "O 96%; stretches Y–O"}, {"frequency_cm-1": 566, "symmetry": "B1", "area_percent_of_strongest": 1, "kinetic_energy_and_motion": "O 99%; stretches W–O antisymmetrically"}, {"frequency_cm-1": 593, "symmetry": "B3", "area_percent_of_strongest": 2, "kinetic_energy_and_motion": "O 100%; stretches W–O antisymmetrically"}, {"frequency_cm-1": 595, "symmetry": "A", "area_percent_of_strongest": 6, "kinetic_energy_and_motion": "O 94%; stretches W–O antisymmetrically"}, {"frequency_cm-1": 599, "symmetry": "B2", "area_percent_of_strongest": 5, "kinetic_energy_and_motion": "O 98%; stretches Y–O"}, {"frequency_cm-1": 602, "symmetry": "A", "area_percent_of_strongest": 4, "kinetic_energy_and_motion": "O 97%; stretches W–O antisymmetrically"}, {"frequency_cm-1": 606, "symmetry": "B1", "area_percent_of_strongest": 2, "kinetic_energy_and_motion": "O 98%; stretches Y–O"}, {"frequency_cm-1": 626, "symmetry": "B1", "area_percent_of_strongest": "<1", "kinetic_energy_and_motion": "O 96%; stretches W–O antisymmetrically"}, {"frequency_cm-1": 630, "symmetry": "B3", "area_percent_of_strongest": 1, "kinetic_energy_and_motion": "O 97%; stretches W–O antisymmetrically"}, {"frequency_cm-1": 630, "symmetry": "B2", "area_percent_of_strongest": 1, "kinetic_energy_and_motion": "O 94%; stretches W–O antisymmetrically"}, {"frequency_cm-1": 634, "symmetry": "A", "area_percent_of_strongest": 3, "kinetic_energy_and_motion": "O 97%; stretches W–O antisymmetrically"}, {"frequency_cm-1": 639, "symmetry": "B2", "area_percent_of_strongest": "<1", "kinetic_energy_and_motion": "O 98%; stretches W–O antisymmetrically"}, {"frequency_cm-1": 648, "symmetry": "B1", "area_percent_of_strongest": 3, "kinetic_energy_and_motion": "O 94%; stretches W–O antisymmetrically"}, {"frequency_cm-1": 687, "symmetry": "B2", "area_percent_of_strongest": 4, "kinetic_energy_and_motion": "O 93%; stretches W–O antisymmetrically"}, {"frequency_cm-1": 688, "symmetry": "A", "area_percent_of_strongest": 2, "kinetic_energy_and_motion": "O 97%; stretches W–O antisymmetrically"}, {"frequency_cm-1": 706, "symmetry": "B1", "area_percent_of_strongest": "<1", "kinetic_energy_and_motion": "O 96%; stretches W–O antisymmetrically"}, {"frequency_cm-1": 722, "symmetry": "B3", "area_percent_of_strongest": "<1", "kinetic_energy_and_motion": "O 90%; stretches W–O antisymmetrically"}, {"frequency_cm-1": 752, "symmetry": "B3", "area_percent_of_strongest": "<1", "kinetic_energy_and_motion": "O 94%; stretches W–O"}, {"frequency_cm-1": 829, "symmetry": "B1", "area_percent_of_strongest": "<1", "kinetic_energy_and_motion": "O 99%; stretches W–O symmetrically"}, {"frequency_cm-1": 832, "symmetry": "A", "area_percent_of_strongest": 100, "kinetic_energy_and_motion": "O 100%; stretches W–O symmetrically"}, {"frequency_cm-1": 837, "symmetry": "B2", "area_percent_of_strongest": "<1", "kinetic_energy_and_motion": "O 99%; stretches W–O symmetrically"}, {"frequency_cm-1": 843, "symmetry": "B3", "area_percent_of_strongest": "<1", "kinetic_energy_and_motion": "O 97%; stretches W–O"}], "optical_modes_by_where_symmetry_allows_them": {"Raman": "27A", "Raman and infrared": "26B1 + 26B2 + 26B3"}, "mean_electronic_permittivity": 4.3}, "ground_state": {"method": "r²SCAN", "program": "dft", "energy_above_hull_meV_per_atom": 16, "magnetic_order": "none"}, "notes_on_the_results": {"notes": ["In the vibration at 832 cm⁻¹, with the largest move of an atom taken as 0.1 Å, the first-order changes of length include +0.05 to +0.10 Å for W–O (1.85 to 2.01 Å long, and changing most at 1.85) and −0.09 to 0.00 Å for Y–O (2.23 to 2.56 Å long, and changing most at 2.29).", "For the three strongest lines, the sites with at least 15% of the kinetic energy are: O2 (36%) and O4 (17%) in the A line at 832 cm⁻¹; O1 (47%) and O3 (25%) in the A line at 494 cm⁻¹; O6 (36%), O4 (32%) and O1 (19%) in the A line at 549 cm⁻¹. An element's sites are numbered in the structure's order.", "Polar modes are given at their transverse frequencies, with only the Raman area that is scattered within about 15 cm⁻¹ of those. Their longitudinal and oblique waves scatter at other frequencies, up to 848 cm⁻¹, and are left out of the lines, the total and the shares.", "A separate calculation of its harmonic spectrum, by frozen waves, found no imaginary mode at its own wavevectors.", "The remaining notes are on the crystal's structure and ground state.", "The crystal lies 16 meV per atom above another structure of this formula, one from the Materials Project in space group P2/c."]}, "run_times": {"this_property": ["r²SCAN DFPT Γ-point phonons, permittivity and Born charges with their ground state (36 atoms, 24 k-points, further k-points of its own for the field's response): 2.8 min on 16 vCPUs (AMD EPYC).", "r²SCAN DFPT Raman tensors and χ⁽²⁾ with their ground state (36 atoms, 12 k-points, 24-point k-mesh for the density and further k-points of its own for the field's response): 3.0 min on 16 vCPUs (AMD EPYC).", "Together these used 93 vCPU-minutes."]}}